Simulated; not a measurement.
{"material": "amorphous B₅₈Al₄₂ oxide", "family": "silicate glasses and oxynitrides", "design": {"base": "B", "second": "Al", "second_percent": 42, "third": null, "third_percent": 0, "fourth": null, "fourth_percent": 0, "nitrogen": 0}, "nominal_atomic_percent": {"Al": 16.8, "B": 23.2, "O": 60.0}, "method": "One cell of this glass, which learned potentials quenched from the melt and DFT then relaxed. One cell's values scatter about the glass's. Springs kept the hot anions from pairing. So fast a quench leaves more disorder than a real glass has, and the composition may really crystallise or unmix. VASP then calculated the cells in r²SCAN+rVV10 at one k-point, without spin. A cell counts as relaxed if no force is over 0.15 eV/Å. A learned potential proposes how the ions follow a strain or a field, and directions in which it slides are pinned. That can leave one cell's modulus a fifth too high. The moduli are Voigt's averages, an upper bound. Neighbours are counted within 1.32 times the cation's usual distance to its three nearest anions, and their means are over the cations. The mean bond length averages each kind of bond's median. The formation energy is from the elements' crystals and molecules, whose runs had their own cutoff and k-meshes, with no correction. The electrons' responses are plain r²SCAN's. The spectrum is of independent electrons on a finer mesh, with the empty bands raised by HSE06's shift. Tauc's line is fitted where α is 30,000 to 200,000 per cm, and no gap is given where it ends well below the cells' lowest transitions. The index is at 633 nm, from ε∞ in a finite field, with that spectrum's dispersion.", "check_against_measurements": {"summary": "Against measurements on dense films and bulk glasses of oxides and oxynitrides, this method's mean error, and its root-mean-square error in a change, were: density 1% low and 5% (45 cases); Young's modulus 18% low and 21% (29 cases); index 1% high and 3% (34 cases); dielectric constant κ 3% low and 37% (76 cases); Tauc gap 13% low and 23% (31 cases, and 1 with no value). Over amorphous materials of all sorts, they were 1% high and 2% for 50 bond lengths, and 1% high and 13% for 53 coordination numbers. No formation energy or thermal conductivity was compared.", "properties": {"density": {"bar": "met", "least_change_taken_as_resolved": "12%"}, "Young's modulus": {"bar": "missed, with an error in a change of 21% (23% among films), against a bar of 11% and 64% for predicting no change", "least_change_taken_as_resolved": "26%"}, "refractive index": {"bar": "missed, with an error in a change of 4.1% among films, against a bar of 3.5% and 19% for predicting no change", "least_change_taken_as_resolved": "7%"}, "dielectric constant κ": {"bar": "missed, with an error in a change of 37% (45% among films), against a bar of 15% and 90% for predicting no change", "least_change_taken_as_resolved": "57%"}, "Tauc gap": {"bar": "missed, with an error in a change of 23%, against a bar of 9% and 39% for predicting no change", "least_change_taken_as_resolved": "26%"}, "mean bond length": {"bar": "missed, with an error in a change of 2.7% among films, against a bar of 2% and 22% for predicting no change", "least_change_taken_as_resolved": "4%"}, "mean coordination number": {"bar": "missed, with an error in a change of 13% (15% among films), against a bar of 10% and 69% for predicting no change", "least_change_taken_as_resolved": "17%"}}}, "atoms_in_the_cell": {"Al": 17, "B": 23, "O": 60}, "density_g_per_cm3": 2.416, "mean_coordination": 3.675, "mean_bond_length_angstrom": 1.592, "formation_energy_ev_per_atom": -2.793, "static_dielectric_constant": 5.392, "refractive_index": 1.558, "tauc_gap_ev": 6.861, "electronic_dielectric_constant": 2.396, "hse06_gap_between_levels_at_gamma_ev": 6.377, "failures": ["It gave no elastic constants. They came out unstable, which this method's noise can cause."], "structure_from_the_learned_potential": {"cubic_cell_side_angstrom": 10.431, "positions_angstrom": {"Al": [[1.862, 3.1, 10.327], [7.365, 1.251, 0.168], [0.779, 7.276, 9.172], [2.94, 3.828, 3.175], [9.54, 8.077, 4.238], [1.421, 10.248, 3.458], [9.636, 5.975, 6.873], [7.335, 6.635, 2.101], [10.167, 3.22, 2.943], [1.761, 10.217, 6.225], [5.905, 9.134, 9.12], [6.861, 9.308, 5.771], [5.518, 4.212, 4.113], [2.173, 5.198, 8.218], [4.176, 6.596, 2.597], [8.799, 0.21, 3.422], [5.284, 1.615, 2.483]], "B": [[5.422, 1.574, 8.468], [9.441, 2.765, 0.651], [2.658, 5.949, 5.667], [3.116, 5.066, 0.635], [7.317, 3.331, 2.024], [3.019, 0.883, 1.168], [3.666, 10.368, 7.795], [9.625, 6.073, 0.373], [3.442, 8.113, 8.847], [7.424, 7.655, 7.867], [6.18, 1.407, 5.034], [9.378, 1.225, 7.523], [10.093, 9.44, 7.907], [8.256, 3.458, 7.059], [5.964, 3.087, 6.808], [0.996, 2.686, 7.378], [6.004, 6.811, 4.55], [1.323, 2.33, 4.946], [7.392, 6.309, 9.992], [0.538, 5.981, 4.352], [7.621, 9.447, 1.07], [9.573, 6.085, 2.928], [2.906, 8.095, 4.473]], "O": [[6.199, 0.483, 5.986], [6.781, 8.853, 7.544], [1.282, 0.975, 4.909], [0.445, 9.293, 6.804], [1.763, 5.431, 4.712], [6.06, 5.59, 5.092], [4.858, 0.244, 8.48], [8.296, 9.41, 4.726], [6.414, 1.095, 3.736], [6.683, 5.912, 0.603], [2.324, 9.325, 4.746], [4.997, 2.469, 7.52], [1.449, 2.978, 3.703], [1.328, 3.048, 6.088], [4.365, 2.787, 3.394], [8.449, 6.795, 3.55], [2.523, 7.111, 8.941], [4.519, 8.253, 9.607], [6.385, 1.823, 9.3], [2.989, 0.758, 7.003], [0.465, 6.413, 0.218], [6.562, 2.352, 1.412], [8.073, 0.143, 1.737], [3.162, 9.092, 7.876], [1.406, 3.416, 8.447], [2.594, 4.061, 1.473], [5.979, 2.804, 5.395], [6.849, 4.174, 2.929], [10.03, 4.873, 3.652], [0.291, 1.531, 7.577], [4.344, 0.639, 1.458], [8.917, 1.978, 10.172], [10.268, 9.525, 3.377], [0.338, 6.894, 3.202], [6.968, 9.898, 10.321], [0.574, 6.006, 7.959], [5.855, 6.897, 3.073], [3.219, 7.888, 3.201], [3.738, 6.155, 1.0], [2.84, 4.621, 9.785], [2.685, 1.596, 0.043], [2.047, 0.481, 2.042], [10.257, 8.698, 9.019], [6.898, 7.255, 9.081], [5.958, 7.989, 5.176], [8.416, 2.083, 7.114], [3.045, 5.227, 6.731], [9.077, 5.86, 1.615], [3.068, 7.249, 5.533], [10.265, 6.734, 5.393], [7.749, 8.212, 1.432], [9.252, 4.292, 6.81], [8.355, 7.123, 7.119], [6.95, 3.876, 7.276], [9.057, 10.382, 7.866], [4.019, 5.138, 3.583], [8.728, 5.976, 9.752], [0.317, 3.072, 0.938], [8.68, 3.367, 1.695], [9.448, 1.797, 3.604]]}}, "structure_relaxed_by_dft": {"cubic_cell_side_angstrom": 10.465, "positions_angstrom": {"Al": [[1.862, 3.129, 10.362], [7.382, 1.259, 0.16], [0.783, 7.3, 9.195], [2.95, 3.836, 3.184], [9.576, 8.103, 4.265], [1.425, 10.291, 3.476], [9.669, 5.993, 6.906], [7.37, 6.677, 2.104], [10.207, 3.232, 2.95], [1.784, 10.236, 6.232], [5.943, 9.163, 9.144], [6.885, 9.343, 5.786], [5.533, 4.214, 4.129], [2.177, 5.208, 8.246], [4.211, 6.607, 2.612], [8.849, 0.201, 3.435], [5.3, 1.622, 2.488]], "B": [[5.436, 1.575, 8.499], [9.472, 2.767, 0.654], [2.666, 5.972, 5.692], [3.125, 5.093, 0.644], [7.341, 3.325, 2.039], [3.021, 0.899, 1.173], [3.675, 10.404, 7.826], [9.665, 6.099, 0.376], [3.458, 8.129, 8.855], [7.464, 7.69, 7.895], [6.174, 1.411, 5.054], [9.391, 1.235, 7.549], [10.12, 9.474, 7.91], [8.266, 3.473, 7.09], [5.958, 3.098, 6.834], [0.987, 2.698, 7.413], [6.041, 6.818, 4.572], [1.33, 2.338, 4.967], [7.429, 6.341, 10.03], [0.54, 5.999, 4.374], [7.652, 9.482, 1.076], [9.611, 6.108, 2.937], [2.935, 8.122, 4.482]], "O": [[6.201, 0.477, 6.003], [6.814, 8.889, 7.561], [1.312, 0.978, 4.925], [0.437, 9.348, 6.797], [1.766, 5.454, 4.736], [6.073, 5.591, 5.112], [4.872, 0.24, 8.512], [8.327, 9.446, 4.74], [6.414, 1.109, 3.752], [6.723, 5.938, 0.61], [2.337, 9.352, 4.751], [4.993, 2.472, 7.552], [1.455, 2.994, 3.723], [1.321, 3.051, 6.116], [4.372, 2.795, 3.391], [8.48, 6.829, 3.56], [2.527, 7.136, 8.959], [4.554, 8.26, 9.594], [6.402, 1.833, 9.329], [2.99, 0.76, 7.035], [0.473, 6.444, 0.216], [6.585, 2.346, 1.415], [8.104, 0.135, 1.757], [3.157, 9.129, 7.903], [1.414, 3.432, 8.479], [2.593, 4.087, 1.484], [5.964, 2.811, 5.418], [6.864, 4.157, 2.95], [10.068, 4.886, 3.651], [0.262, 1.559, 7.622], [4.354, 0.654, 1.457], [8.943, 1.974, 10.216], [10.311, 9.548, 3.398], [0.342, 6.92, 3.221], [6.987, 9.942, 10.361], [0.578, 6.02, 7.987], [5.893, 6.892, 3.086], [3.274, 7.913, 3.215], [3.769, 6.17, 1.015], [2.831, 4.656, 9.826], [2.678, 1.619, 0.051], [2.058, 0.486, 2.06], [10.292, 8.715, 9.014], [6.948, 7.311, 9.128], [6.007, 8.006, 5.184], [8.425, 2.093, 7.138], [3.05, 5.248, 6.759], [9.115, 5.891, 1.621], [3.077, 7.272, 5.545], [10.288, 6.746, 5.416], [7.781, 8.238, 1.415], [9.261, 4.318, 6.858], [8.39, 7.147, 7.144], [6.952, 3.879, 7.298], [9.079, 10.415, 7.877], [4.032, 5.149, 3.601], [8.766, 5.997, 9.785], [0.314, 3.094, 0.937], [8.708, 3.367, 1.709], [9.507, 1.789, 3.606]]}}, "run_times": ["melt and quench on the learned potential PET-MAD-S 1.6 (with VASP's single points, to correct its pressure), 6 runs (100 atoms): 2,994 to 3,228 s each on 4 vCPUs (Intel Xeon).", "r²SCAN+rVV10 relaxation in VASP, 6 runs (100 atoms): 191 to 1,300 s each on 16 vCPUs (AMD EPYC, Intel Xeon).", "r²SCAN response to a field in VASP, 4 runs (100 atoms): 450 to 1,286 s each on 16 vCPUs (AMD EPYC, Intel Xeon).", "r²SCAN+rVV10 force constants in VASP, 4 runs (100 atoms): 385 to 506 s each on 16 vCPUs (AMD EPYC, Intel Xeon).", "r²SCAN+rVV10 elastic constants in VASP, 5 runs (100 atoms): 540 to 715 s each on 16 vCPUs (AMD EPYC, Intel Xeon).", "HSE06 levels in VASP, 4 runs (100 atoms): 69 to 114 s each on 16 vCPUs (AMD EPYC, Intel Xeon).", "r²SCAN optical spectrum in VASP, 4 runs (100 atoms): 310 to 778 s each on 16 vCPUs (AMD EPYC, Intel Xeon).", "r²SCAN+rVV10 elastic constants in VASP, with no result: 636 s on 16 vCPUs (Intel Xeon)."]}